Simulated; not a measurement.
{"formula": "Fe3CoAl4", "space_group": "P4/mmm", "property": "relaxed structure and formation energy", "method": {"name": "r²SCAN", "program": "dft", "known_error": "On magnetic metals in our tests, it missed measured formation enthalpies by 0.08 eV per atom and volumes by 2% on average. Its competing phases and elements may have used one too. Put on one zero, their energies agreed within 0.13 meV per atom in nine of ten, but about one magnetic run in fifty ended in another state."}, "notes": ["A learned potential took the relaxation's first steps, and DFT finished it. No distortion of lower symmetry was looked for, except any that an order of spins or orbitals brings, so the crystal may be unstable against one.", "The hull is built from a list of measured and predicted phases of these elements, in the same method. Most of those were relaxed by a learned potential and then loosely by DFT, which in a few left the potential's cell as it was.", "In our tests the cohesive energies of 22 transition metals missed by 0.4 eV per atom on average, and a compound carries its elements' errors in proportion.", "The states at the Fermi level are averaged over about 0.1 eV.", "A label such as Fe1 counts that element's sites, in the structure's order.", "The formation energy is relative to ferromagnetic bcc Fe, ferromagnetic fcc Co (lower in r²SCAN than its usual form) and fcc Al.", "Our list of phases has no other structure of this formula, so none was compared.", "r²SCAN puts the magnetic metals Cr, Fe and Co too low in energy beside many of their compounds, so one that has been made can seem unstable, most of all where that element is among its competing phases. In our tests, the formation energies of CoSb, Co₂P, Zr₂Co, HfCo₂, FeGe, FeSi and Cr₃Si lay about 0.1 to 0.2 eV per atom above measured ones, but those of Pt's alloys with Cr or Fe (CrPt₃, FePt, FePt₃ and Fe₃Pt) lay about as far below.", "r²SCAN can give a metal moments that are too large, or that the real one lacks, and can choose the wrong order."], "caution": "Some of these results are doubtful; see the notes after them.", "structure": {"cell": {"a": 2.761, "c": 12.864}, "sites": [["Fe", "1a", 0, 0, 0], ["Fe", "2g", 0, 0, 0.2579], ["Co", "1b", 0, 0, 0.5], ["Al", "2h", 0.5, 0.5, 0.1291], ["Al", "2h", 0.5, 0.5, 0.3861]], "relaxed_in": "r²SCAN", "before_relaxation": {"source": "a calculated one from the Alexandria database", "space_group": "P4/mmm", "cell": {"a": 2.865, "c": 11.492}, "sites": [["Fe", "1a", 0, 0, 0], ["Fe", "2g", 0, 0, 0.2498], ["Co", "1b", 0, 0, 0.5], ["Al", "2h", 0.5, 0.5, 0.1261], ["Al", "2h", 0.5, 0.5, 0.3749]]}}, "values": {"formation_energy_eV_per_atom": -0.302, "energy_above_hull_meV_per_atom": 15, "cohesive_energy_eV_per_atom": 4.44, "band_gap_eV": 0.0, "states_at_fermi_level_per_eV_per_atom": 0.23, "unenhanced_sommerfeld_coefficient_mJ_per_K2_per_mol_of_atoms": 0.54, "density_g_per_cm3": 5.66, "volume_Å3_per_atom": 12.25, "magnetic_order": "antiferromagnetic", "kind_of_order_is_decided_in_this_method": true, "net_moment_μB_per_formula_unit": 0.0, "dimensions_of_bonding": 3, "is_polar": false, "nearest_neighbours_Å": {"Co–Al": 2.44, "Fe–Al": 2.56}, "neighbours": {"Fe1": "8 Al at 2.56 Å and 4 Fe at 2.76 Å [cuboctahedron]", "Fe2": "8 Al at 2.56 Å and 4 Fe at 2.76 Å", "Co": "8 Al at 2.44 Å and 4 Co at 2.76 Å", "Al1": "8 Fe at 2.56 Å and 4 Al at 2.76 Å [cuboctahedron]", "Al2": "4 Co at 2.44 Å, 4 Fe at 2.56 Å and 4 Al at 2.76 Å"}, "shortest_distances_of_other_pairs_Å": {"Fe–Co": 3.11}, "lowest_mixture_of_other_formulas": [{"formula": "Fe3Al4", "space_group": "C2/m", "share_of_atoms": 0.525, "formation_energy_eV_per_atom": -0.251, "structure_is_by_analogy": true}, {"formula": "CoAl", "space_group": "Pm-3m", "share_of_atoms": 0.25, "formation_energy_eV_per_atom": -0.537, "structure_is_from": "the Materials Project"}, {"formula": "Fe2Al", "space_group": "P-3m1", "share_of_atoms": 0.225, "formation_energy_eV_per_atom": -0.227, "structure_is_from": "Alexandria"}], "energy_above_that_mixture_meV_per_atom": 15}, "notes_on_the_results": {"notes": ["Against the structure on which the magnetic orders were first compared, the lowest one's relaxation strains the crystal by up to 6.5% and shifts atoms by up to 0.07 Å.", "Its electrons could fill whole bands, but these overlap the next by at least 0.78 eV."]}, "run_times": {"relaxation_and_ground_state": ["The learned potential PET-OMat, first guess at the structure, which DFT may not use (8 atoms): 9 s on 4 vCPUs (Intel Xeon).", "r²SCAN single point, 15 runs (spin-polarised): from 26 s (16 atoms, 200 k-points, light settings) to 15 min (16 atoms, 256 k-points, light settings) on 4 vCPUs, summing to 41 min.", "r²SCAN single point (32 atoms, 128 k-points, spin-polarised, light settings): 2.3 min on one H100 GPU.", "r²SCAN relaxation, 14 runs (spin-polarised): from 17 s (8 atoms, 392 k-points, 4 steps) to 2.6 min (8 atoms, 324 k-points, 14 steps) on 4 vCPUs, summing to 12 min.", "r²SCAN single point, 24 runs: from 5 s (8 atoms, 400 k-points, spin-polarised, light settings) to 2.9 min (16 atoms, 256 k-points, spin-polarised, light settings) on 4 vCPUs, summing to 11 min.", "r²SCAN single point, with its SCF unconverged (32 atoms, 128 k-points, spin-polarised, light settings): 7.8 min on 4 vCPUs (Intel Xeon 6975P-C).", "r²SCAN single point with band energies (16 atoms, 486 k-points, bands at 126 k-points, spin-polarised): 73 s on 4 vCPUs (Intel Xeon Platinum 8259CL).", "Together these used 4.9 vCPU-hours and 2.3 min of an H100."]}}